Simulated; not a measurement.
{"formula": "Fr3KCd2F9", "space_group": "P-3m1", "property": "electric field gradients and quadrupole couplings", "method": {"name": "r²SCAN", "program": "dft", "known_error": "In our tests on 74 crystals, none a known magnet or with a U, 83 quadrupole couplings lay typically 10% from the measured ones, but small ones can be far off, and in four salts with nearly degenerate d orbitals Fe's Mössbauer splittings were mostly 1.6 to 3 times too large."}, "notes": ["The gradients are for atoms at rest. Vzz is the tensor's principal value of largest size. A coupling is the size of eQVzz/h, for the isotope's tabulated quadrupole moment Q (Stone, IAEA, INDC(NDS)-0833, 2021). A site's number counts its element's sites in the structure's order.", "We haven't compared a gradient at Fr1 and Fr2 with measurement, so the known error doesn't cover it.", "The gradients are those of the magnetic state, whose order, uneven filling of the orbitals or slight distortion can give a site a gradient or an asymmetry that the structure's symmetry forbids. Where it makes a site's atoms differ, the largest is given. An NQR line leaves out the hyperfine field of that order, which would split it.", "The values leave out spin–orbit coupling.", "The remaining notes are on the crystal's structure and ground state.", "Nearly all the compounds of Fr from which the hull is built are copies of like elements' compounds, so a missing competing phase is likelier than usual.", "Without a U, r²SCAN can turn an insulating oxide or halide with moments into a metal.", "r²SCAN can give a metal moments that are too large, or that the real one lacks, and can choose the wrong order."], "caution": "The crystal's structure or ground state is in some doubt; see the notes after the results.", "structure": {"cell": {"a": 6.511, "c": 8.044}, "sites": [["Fr", "1a", 0, 0, 0], ["Fr", "2d", "1/3", "2/3", 0.3459], ["K", "1b", 0, 0, 0.5], ["Cd", "2d", "1/3", "2/3", 0.8494], ["F", "3e", 0.5, 0, 0], ["F", "6i", 0.179, 0.821, 0.6931]], "relaxed_in": "r²SCAN", "starting_structure": "a guess, made by putting other elements into another crystal's structure, with its cell estimated from like compounds, by learned potentials and a fit to DFT's volumes"}, "values": {"sites": {"Fr1": {"Vzz_1e21_V_per_m2": -4.95, "asymmetry": 0.0}, "Fr2": {"Vzz_1e21_V_per_m2": 2.37, "asymmetry": 0.0}, "K": {"Vzz_1e21_V_per_m2": -1.23, "asymmetry": 0.0, "Vzz_axis": "along c", "isotope": "39K", "quadrupole_coupling_size_MHz": 1.79, "highest_NQR_line_MHz": 0.897}, "Cd": {"Vzz_1e21_V_per_m2": 1.36, "asymmetry": 0.0}, "F1": {"Vzz_1e21_V_per_m2": 13.9, "asymmetry": 0.02}, "F2": {"Vzz_1e21_V_per_m2": 9.6, "asymmetry": 0.01}}}, "ground_state": {"method": "r²SCAN", "program": "dft", "energy_above_hull_meV_per_atom": 2, "magnetic_order": "ferromagnetic", "kind_of_order_is_decided_in_this_method": false}, "notes_on_the_results": {"notes": ["At Fr1, Fr2, Cd, F1 and F2, a coarser mesh of k-points may change the gradient by up to a quarter, or by 0.04 × 10²¹ V/m² where it is small.", "The remaining notes are on the crystal's structure and ground state.", "The magnetic order is undecided, since a rougher run with opposed spins, which are slight within the atomic spheres, ended near or below parallel spins and wasn't followed up.", "The ground state's Fermi level lies about 0.2 eV below a gap of about 4.9 eV, with 1 hole between them for every 15 atoms."]}, "run_times": {"this_property": ["r²SCAN single point with electric field gradients, 2 runs (15 atoms, spin-polarised): 33 s (384 k-points) and 45 s (800 k-points) on 16 vCPUs (Intel Xeon)."]}}